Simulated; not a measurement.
{"formula": "Ni7Si2P5", "space_group": "Pbcn", "property": "orbital make-up of the electronic states", "method": {"name": "r²SCAN, with Löwdin's projections of the states", "program": "our DFT code", "known_error": "In our tests on 61 crystals, our DFT code and VASP agreed within 0.05 eV on a centre and 1 point on a share nine times in ten, but another choice of orbitals often changes a share by 10 to 60% of itself, and typically moves a centre by 0.1 eV, or by 0.3 for an early metal's d and 0.7 for a metal's p."}, "notes": ["Our DFT code projects the states on free atoms' orbitals, made orthogonal by Löwdin's method, and our own script averages over energy, so counts and shares are approximate.", "A shell's centre is the mean energy of the middle 80% of its filled states, over all its element's atoms, and its marks are the means around their 10% and 90% points. Its count includes its share of the bonds, so a formally empty shell has one too.", "Energies are from the Fermi level, and states are counted down to −12 eV, or −17 for Si 3p and P 3p. A shell may have gaps between its marks, so its centre is a mean and needn't be a level. Weight in a distant band can pull a mark far out, and the centre too.", "Densities of states are of both spins, and are converged to about 5%, except beside narrow peaks and in dips. Those at the Fermi level are averaged over about 0.1 eV, so beside a steep edge they take in its tail.", "The rest of the states lies in shells that aren't named, such as most elements' outer s, or in no orbital, as between the atoms. Most metals' empty p shells aren't projected on, so their neighbours' counts and shares take in part of that weight."], "values": {"filled_shells": {"Ni 3d": {"electrons_per_atom": 8.8, "centre_eV": -2.96, "lower_mark_eV": -5.1, "upper_mark_eV": -1.3}, "Si 3p": {"electrons_per_atom": 2.8, "centre_eV": -4.22, "lower_mark_eV": -8.6, "upper_mark_eV": -1.1}, "P 3p": {"electrons_per_atom": 3.7, "centre_eV": -5.05, "lower_mark_eV": -8.2, "upper_mark_eV": -1.5}}, "states_at_the_fermi_level_per_eV_per_atom": 0.32, "mean_states_per_eV_per_atom_in_ranges_from_the_fermi_level": {"−1.5 to 0 eV": 0.49, "−0.3 to 0 eV": 0.36, "0 to 0.3 eV": 0.3, "0 to 1.5 eV": 0.39}, "shares_at_the_fermi_level_percent": {"Ni 3d": 50, "P 3p": 29, "Si 3p": 11, "the rest": 11}, "states_at_the_fermi_level_per_eV_per_atom_of_its_element": {"Ni 3d": 0.32, "Si 3p": 0.25, "P 3p": 0.26}}, "structure": {"cell": {"a": 23.915, "b": 5.891, "c": 4.865}, "sites": [["Ni", "4a", 0, 0, 0], ["Ni", "8d", 0.0727, 0.4634, 0.0002], ["Ni", "8d", 0.1395, 0.0447, 0.9959], ["Ni", "8d", 0.2076, 0.4749, 0.0003], ["Si", "8d", 0.2168, 0.1573, 0.7287], ["P", "4c", 0, 0.3315, 0.25], ["P", "8d", 0.072, 0.1756, 0.6982], ["P", "8d", 0.1422, 0.3188, 0.3053]], "relaxed_in": "r²SCAN", "starting_structure": "a calculated one from the Materials Project"}, "ground_state": {"method": "r²SCAN", "program": "our DFT code", "energy_above_hull_meV_per_atom": 51, "magnetic_order": "none"}, "notes_on_the_results": {"notes": ["Within 1.5 eV of the Fermi level the density of states, per eV and atom and averaged over about 0.1 eV, is highest (0.70) at the lower end of that range. Within 1.5 eV of the Fermi level it is lowest (0.29) at +0.20 eV."]}, "run_times": {"this_property": ["Our DFT code, r²SCAN single point with density of states (56 atoms, 126 k-points, 462-point k-mesh for the density of states): 6.1 min on 16 vCPUs (AMD EPYC)."]}}